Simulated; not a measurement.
{"formula": "Ru2SeS3", "space_group": "P2_1", "property": "large polarons", "method": {"name": "r²SCAN, by Fröhlich's model and Feynman's solution of it, from the band masses, the Born charges and the vibrations at Γ", "program": "dft", "known_error": "In our tests on six simple semiconductors and halides, the electrons' coupling lay within 20% of the value that follows from measurements in five (listed by Devreese, arXiv:cond-mat/0004497) and was half of it in CuCl (whose measured phonon we took from memory), and holes, edges of d or f bands and compounds of Pb, Bi or Po weren't tested."}, "notes": ["Spin–orbit coupling is left out. Where an edge is made of the levels of Se, other than s levels, it can change that carrier's mass severalfold, and the other values change with the mass.", "Masses are in electron masses, at the polar phonons' energy from each band edge, and α is the Fröhlich coupling. The model leaves out short-range forces, which can trap a carrier whatever its α.", "Here k is in the reciprocal vectors of the cell that is given."], "caution": "Some of these results are doubtful; see the notes after them.", "structure": {"cell": {"a": 5.72, "b": 5.721, "c": 5.724, "beta": 90.69}, "sites": [["Ru", "2a", -0.0001, 0, 0.2594], ["Ru", "2a", 0.4925, 0.5082, 0.2515], ["Se", "2a", 0.1172, 0.8889, 0.8667], ["S", "2a", 0.1155, 0.6205, 0.3681], ["S", "2a", 0.3869, 0.1188, 0.3642], ["S", "2a", 0.3878, 0.3928, 0.8591]], "relaxed_in": "r²SCAN", "starting_structure": "a calculated one from the Materials Project"}, "values": {"electron_frohlich_coupling": 0.135, "electron_polaron_binding_meV": 5.9, "electron_polaron_mass_m_e": 0.37, "hole_frohlich_coupling": null, "hole_polaron_binding_meV": null, "hole_polaron_mass_m_e": null, "mean_longitudinal_polar_phonon_meV": 44}, "ground_state": {"method": "r²SCAN", "program": "dft", "energy_above_hull_meV_per_atom": 25, "magnetic_order": "none"}, "notes_on_the_results": {"notes": ["ε∞ is 14.99 and ε₀ is 18.5, and 1/ε∞ − 1/ε₀, as a mean over directions, is 0.0126. The longitudinal polar modes that screen most lie between 31 and 51 meV.", "Electrons, at Γ: the conductivity mass is 0.36, and α uses ⟨√m⟩² = 0.36. Summed over the polar modes, α is 0.13, and with a mean phonon of 44 meV the length √(ħ/2mω) is 15.5 Å. The polaron is bound by 5.9 meV, and its mass is 0.37.", "Holes, at the zone-boundary point k = (0.5, 0, 0): the conductivity mass is 1.6, and α uses ⟨√m⟩² = 1.8. Summed over the polar modes, α is 0.30, and with a mean phonon of 44 meV the length √(ħ/2mω) is 7.0 Å. The polaron is bound by 13.0 meV, and its mass is 1.7. With the band's anisotropy, the coupling is taken to add to the polaron's mass as α = 0.33 would in a round band. None of these numbers for the holes counts as a value, since in r²SCAN another valley at a point near k = (0.03, 0, 0.46), or a flat stretch of the band, lies within 0.05 eV of their edge, and the model leaves that out.", "With so narrow a calculated gap, ε∞ and a light band's mass can be far off, and the polarons' values with them.", "The remaining notes are on the crystal's structure and ground state.", "At its size, the gap in r²SCAN is typically 20 to 40% too narrow, by our tests, and can be under half the real one."]}, "run_times": {"this_property": ["r²SCAN DFPT Γ-point phonons, permittivity and Born charges with their ground state (12 atoms, 128 k-points, further k-points of its own for the field's response): 79 s on 16 vCPUs (AMD EPYC).", "r²SCAN single point with band energies, 4 runs (12 atoms, 128 k-points): from 19 s (bands at 103 k-points) to 27 s (bands at 97 k-points) on 16 vCPUs (Intel Xeon), summing to 89 s.", "r²SCAN single point with band energies (12 atoms, 128 k-points, bands at 55 k-points): 41 s on 4 vCPUs (Intel Xeon).", "Together these used 48 vCPU-minutes."]}}